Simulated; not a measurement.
{"material": "ZrPd₃ on Si(111)", "family": "metallic compounds on silicon and germanium", "design": {"semiconductor": "Si", "face": "(111)", "contact": "ZrPd3"}, "name": "ZrPd₃ on Si(111)", "semiconductor": "Si", "semiconductor_face": "(111)", "contact": "ZrPd3", "contact_structure": "relaxed from COD 1523504", "contact_space_group": "P6_3/mmc", "spin": "none, so any magnetic order is left out", "terminating_element": null, "segregated_element": null, "method": "Periodic cells of alternating semiconductor and contact, each with two interfaces and its own orientation of the contact, which takes the strain. The learned potential PET-MAD chose each cell's endings and arrangement. Our DFT code then relaxed all but the semiconductor's middle in r²SCAN (PAW, 480 eV). A barrier joins r²SCAN's Fermi level to the bulk's HSE06 band edges through the electrostatic potential in that middle, with spin–orbit coupling in the valence edge. It and the interface energy are means of the cell's two interfaces. The interface energy is against the bulk semiconductor and the strained contact, whose strain energy is the learned potential's, at the chemical potentials given, which are in the middle of any range that is left free, and against the pure element for any added atoms. That with no reservoir has each cell at the potentials that favour it least, of those that the two crystals allow. A relaxation has settled once its forces are under 0.12 eV/Å and the next step promises under 0.03 eV, or once they are under 0.35 eV/Å and two steps have gained under 0.03 eV.", "check_against_measurements": {"summary": "This method failed its comparison with measurements on such contacts. Against published barriers of 12 compound contacts on Si and Ge, half of them sputtered nitrides and most with one reading, it was 0.30 eV off (root mean square). The difference between two contacts was 0.36 eV off, which is worse than the 0.26 eV of predicting none, and had the right sign in only 7 of 18 pairs that differ by 0.2 eV or more. Three of the nitrides, including the worst miss, had an amorphous layer at the interface, which the calculation lacks, but it fails without them too. SiGe and interface energies are unchecked. So these values are this method's, and aren't known to be a real contact's.", "properties": {}}, "notes": ["every interface is clean and at 0 K; the search lets the outer 3 to 4 Å of each crystal mix, which for a reactive metal can take up most or all of the contact, as that may be only 11 Å thick", "the search is short and can miss the lowest arrangement, and the barriers have no image lowering or band bending", "the k-mesh is shifted to leave out the zone's centre, so states at a band's very edge aren't sampled; a negative barrier means that the Fermi level lies in the band, and its size is rough", "VASP supplied the band edges' small steps from the k-mesh to the true extrema, and the spin–orbit shift"], "electron_barrier_eV": 0.7, "hole_barrier_eV": 0.42, "hse06_band_gap_eV": 1.12, "interface_energy_J_per_m2": 0.75, "interface_energy_with_no_reservoir_J_per_m2": 0.75, "values_are": "means over the cells", "cells_without_a_result": 0, "barrier_standard_error_eV": 0.1, "barrier_standard_error_is": "from the 0.14 eV by which such a contact's cells usually scatter", "chemical_potentials_against_the_elements_eV": {"Si": 0.0, "Zr": -1.72, "Pd": -0.57}, "cells": [{"contact_face": "(0001)", "contact_strains_percent": [2.2, 2.2], "area_angstrom2": 115.3, "formula": "Pd108Si144Zr36", "electron_barrier_eV": 0.68, "hole_barrier_eV": 0.44, "interface_energy_J_per_m2": 0.73, "k_mesh": [4, 4, 1], "largest_force_eV_per_angstrom": 0.065, "relaxation_settled": true, "thickest_mixed_layer_angstrom": 0.0, "contact_atoms": 144, "contact_atoms_over_3.6_angstrom_from_the_semiconductors": 112, "structure_from_the_learned_potential": {"lattice_angstrom": [[11.539, 0.0, 0.0], [-5.77, 9.993, 0.0], [0.027, 4.507, 45.472]], "species": ["Zr", "Pd", "Pd", "Pd", "Pd", "Pd", "Pd", "Pd", "Pd", "Pd", "Pd", "Pd", "Pd", "Zr", "Zr", "Zr", "Zr", "Zr", "Pd", "Zr", "Pd", "Zr", "Pd", "Pd", "Pd", "Pd", "Pd", "Pd", "Pd", "Pd", "Pd", "Pd", "Si", "Si", "Si", "Si", "Si", "Si", "Si", "Si", "Si", "Si", "Si", "Si", "Si", "Si", "Si", "Si", "Si", "Si", "Si", "Si", "Si", "Si", "Si", "Si", "Si", "Si", "Si", "Si", "Si", "Si", "Si", "Si", "Si", "Si", "Si", "Si", "Si", "Si", "Si", "Si", "Si", "Si", "Si", "Si", "Si", "Si", "Si", "Si", "Si", "Si", "Si", "Si", "Si", "Si", "Si", "Si", "Si", "Si", "Si", "Si", "Si", "Si", "Si", "Si", "Si", "Si", "Si", "Si", "Si", "Si", "Si", "Si", "Si", "Si", "Si", "Si", "Si", "Si", "Si", "Si", "Si", "Si", "Si", "Si", "Si", "Si", "Si", "Si", "Si", "Si", "Si", "Si", "Si", "Si", "Si", "Si", "Si", "Si", "Si", "Si", "Si", "Si", "Si", "Si", "Si", "Si", "Si", "Si", "Si", "Si", "Si", "Si", "Si", "Si", "Si", "Si", "Si", "Si", "Si", "Si", "Si", "Si", "Si", "Si", "Si", "Si", "Si", "Si", "Si", "Si", "Si", "Si", "Si", "Si", "Si", "Si", "Si", "Si", "Si", "Si", "Si", "Si", "Si", "Si", "Pd", "Pd", "Pd", "Pd", "Pd", "Pd", "Pd", "Pd", "Pd", "Pd", "Zr", "Pd", "Pd", "Zr", "Zr", "Zr", "Zr", "Zr", "Zr", "Pd", "Pd", "Pd", "Pd", "Pd", "Pd", "Pd", "Pd", "Pd", "Pd", "Pd", "Pd", "Zr", "Pd", "Pd", "Pd", "Pd", "Pd", "Pd", "Pd", "Pd", "Pd", "Pd", "Pd", "Pd", "Zr", "Zr", "Zr", "Zr", "Pd", "Pd", "Pd", "Pd", "Pd", "Pd", "Pd", "Pd", "Pd", "Pd", "Pd", "Pd", "Zr", "Zr", "Zr", "Zr", "Pd", "Pd", "Pd", "Pd", "Pd", "Pd", "Pd", "Pd", "Pd", "Pd", "Pd", "Pd", "Zr", "Zr", "Zr", "Zr", "Pd", "Pd", "Pd", "Pd", "Pd", "Pd", "Pd", "Pd", "Pd", "Pd", "Pd", "Pd", "Zr", "Zr", "Zr", "Zr", "Pd", "Pd", "Pd", "Pd", "Pd", "Pd", "Pd", "Pd", "Pd", "Pd", "Pd", "Pd", "Zr", "Zr", "Zr", "Zr"], "cartesian_positions_angstrom": [[1.919, 7.712, -15.986], [0.501, 5.163, -15.961], [3.335, 5.165, -15.959], [-0.995, 7.754, -15.956], [4.83, 7.751, -15.952], [6.198, 0.219, -15.945], [9.175, 0.217, -15.943], [1.918, 2.732, -15.913], [3.382, 0.204, -15.902], [0.451, 0.205, -15.899], [-2.457, 5.183, -15.78], [6.288, 5.182, -15.779], [7.686, 2.755, -15.772], [-3.853, 7.687, -15.727], [-0.994, 2.718, -15.725], [4.827, 2.72, -15.721], [-0.874, 6.092, -13.785], [4.713, 6.09, -13.776], [1.917, 5.978, -13.749], [1.92, 1.046, -13.75], [0.414, 8.565, -13.745], [7.687, 0.935, -13.743], [3.421, 8.565, -13.741], [0.492, 3.52, -13.578], [3.342, 3.522, -13.571], [-2.426, 8.569, -13.564], [6.263, 8.57, -13.558], [4.772, 1.045, -13.539], [10.605, 1.046, -13.538], [7.689, 6.075, -13.281], [9.161, 3.533, -13.276], [6.213, 3.532, -13.27], [3.946, 2.273, -11.518], [-3.836, 8.779, -11.518], [-0.078, 2.272, -11.518], [0.044, 8.874, -11.439], [3.826, 8.876, -11.438], [1.935, 5.59, -11.43], [7.704, 2.338, -11.387], [5.884, 5.494, -11.381], [-2.019, 5.491, -11.383], [1.934, 3.329, -10.738], [-1.917, 9.995, -10.738], [-5.754, 9.995, -10.74], [-0.023, 6.649, -10.629], [3.89, 6.652, -10.627], [7.704, 0.041, -10.615], [5.781, 3.331, -10.502], [9.628, 3.33, -10.502], [7.704, 6.664, -10.499], [1.928, 3.316, -8.321], [-1.932, 10.002, -8.32], [-5.748, 10.003, -8.322], [-0.008, 6.656, -8.261], [3.869, 6.655, -8.259], [7.699, 0.018, -8.251], [5.766, 3.325, -8.168], [-1.906, 3.324, -8.168], [7.699, 6.673, -8.166], [1.93, 7.772, -7.488], [1.93, 1.112, -7.484], [0.028, 4.442, -7.462], [-1.909, 7.794, -7.461], [3.828, 4.44, -7.462], [5.767, 7.795, -7.462], [5.76, 1.093, -7.461], [9.638, 1.093, -7.461], [7.699, 4.44, -7.435], [7.693, 4.442, -5.104], [5.77, 7.773, -5.104], [9.616, 1.11, -5.104], [0.0, 4.442, -5.104], [-1.923, 7.773, -5.104], [1.923, 1.11, -5.104], [3.846, 4.442, -5.104], [1.923, 7.773, -5.104], [5.77, 1.11, -5.104], [-1.923, 5.552, -4.318], [-3.846, 8.883, -4.318], [0.0, 2.221, -4.318], [1.923, 5.552, -4.318], [0.0, 8.883, -4.318], [3.846, 2.221, -4.318], [5.77, 5.552, -4.318], [3.846, 8.883, -4.318], [7.693, 2.221, -4.318], [-1.923, 5.552, -1.963], [-3.846, 8.883, -1.963], [0.0, 2.221, -1.963], [1.923, 5.552, -1.963], [0.0, 8.883, -1.963], [3.846, 2.221, -1.963], [5.77, 5.552, -1.963], [3.846, 8.883, -1.963], [7.693, 2.221, -1.963], [0.0, 6.662, -1.178], [-1.923, 9.993, -1.178], [1.923, 3.331, -1.178], [3.846, 6.662, -1.178], [1.923, 9.993, -1.178], [5.77, 3.331, -1.178], [-3.846, 6.662, -1.178], [0.0, 0.0, -1.178], [-1.923, 3.331, -1.178], [0.0, 6.662, 1.178], [-1.923, 9.993, 1.178], [1.923, 3.331, 1.178], [3.846, 6.662, 1.178], [1.923, 9.993, 1.178], [5.77, 3.331, 1.178], [-3.846, 6.662, 1.178], [5.77, 9.993, 1.178], [-1.923, 3.331, 1.178], [1.923, 7.773, 1.963], [5.77, 1.11, 1.963], [3.846, 4.442, 1.963], [5.77, 7.773, 1.963], [9.616, 1.11, 1.963], [7.693, 4.442, 1.963], [-1.923, 7.773, 1.963], [1.923, 1.11, 1.963], [0.0, 4.442, 1.963], [1.923, 7.773, 4.318], [5.77, 1.11, 4.318], [3.846, 4.442, 4.318], [5.77, 7.773, 4.318], [9.616, 1.11, 4.318], [7.693, 4.442, 4.318], [-1.923, 7.773, 4.318], [1.923, 1.11, 4.318], [0.0, 4.442, 4.318], [3.846, 8.883, 5.104], [7.693, 2.221, 5.104], [5.77, 5.552, 5.104], [-3.846, 8.883, 5.104], [0.0, 2.221, 5.104], [-1.923, 5.552, 5.104], [0.0, 8.883, 5.104], [3.846, 2.221, 5.104], [1.923, 5.552, 5.104], [7.688, 2.218, 7.435], [3.849, 8.859, 7.462], [5.75, 5.567, 7.461], [3.818, 2.221, 7.462], [-1.915, 5.568, 7.462], [-0.015, 8.859, 7.463], [0.018, 2.222, 7.461], [1.917, 5.549, 7.484], [-3.851, 8.88, 7.489], [5.754, 3.334, 8.165], [-1.918, 3.334, 8.166], [1.918, 9.978, 8.166], [11.518, 0.006, 8.253], [7.687, 6.64, 8.255], [3.856, 0.006, 8.258], [1.918, 3.345, 8.319], [3.825, 6.65, 8.319], [0.009, 6.65, 8.32], [5.759, 3.328, 10.498], [9.607, 3.329, 10.499], [7.684, 0.0, 10.5], [11.495, 0.016, 10.62], [7.68, 6.619, 10.622], [3.869, 0.014, 10.627], [1.915, 3.332, 10.737], [3.834, 6.658, 10.738], [-0.004, 6.657, 10.74], [5.864, 1.169, 11.384], [7.682, 4.314, 11.387], [9.502, 1.168, 11.387], [-1.964, 7.782, 11.432], [1.911, 1.072, 11.432], [5.79, 7.787, 11.438], [1.914, 7.875, 11.512], [3.926, 4.388, 11.514], [-0.099, 4.386, 11.515], [9.182, 3.072, 13.266], [6.239, 3.072, 13.268], [7.709, 0.529, 13.277], [3.368, 8.025, 13.544], [0.514, 3.083, 13.547], [4.792, 5.554, 13.55], [-0.916, 5.557, 13.554], [3.367, 3.083, 13.558], [0.513, 8.027, 13.56], [6.214, 8.02, 13.74], [1.938, 5.554, 13.752], [-2.332, 8.023, 13.741], [1.941, 0.626, 13.742], [10.687, 0.503, 13.761], [7.709, 5.66, 13.765], [4.734, 0.506, 13.782], [-0.962, 3.878, 15.72], [1.945, 8.91, 15.718], [4.847, 3.88, 15.719], [7.712, 3.84, 15.77], [9.11, 1.417, 15.771], [6.314, 1.42, 15.775], [3.403, 6.402, 15.899], [1.939, 3.866, 15.901], [0.475, 6.399, 15.904], [4.798, 8.846, 15.945], [0.518, 1.436, 15.948], [6.217, 6.385, 15.948], [-2.338, 6.386, 15.95], [-0.916, 8.843, 15.953], [3.356, 1.437, 15.954], [-3.828, 8.888, 15.985], [4.819, 5.534, 18.178], [7.713, 0.557, 18.107], [-0.933, 5.533, 18.18], [1.942, 0.566, 18.208], [3.398, 3.077, 18.18], [0.523, 8.057, 18.18], [9.156, 3.058, 18.107], [6.262, 8.05, 18.205], [0.489, 3.074, 18.18], [-2.376, 8.048, 18.208], [6.271, 3.057, 18.106], [3.365, 8.055, 18.179], [1.942, 5.556, 18.219], [4.851, 0.574, 18.203], [7.711, 5.527, 18.2], [10.571, 0.574, 18.199], [3.417, 4.705, 20.468], [0.538, 9.712, 20.447], [-2.359, 4.694, 20.447], [-5.248, 9.706, 20.464], [6.243, 4.696, 20.447], [3.347, 9.712, 20.446], [0.468, 4.705, 20.468], [-2.407, 9.708, 20.464], [4.839, 2.263, 20.447], [1.943, 7.259, 20.468], [-0.954, 2.262, 20.447], [-3.827, 7.247, 20.464], [1.942, 2.238, 20.447], [-0.932, 7.216, 20.447], [7.712, 2.226, 20.406], [4.816, 7.216, 20.446], [0.498, 3.05, 22.733], [-2.387, 8.055, 22.738], [6.275, 3.055, 22.728], [3.39, 8.059, 22.733], [3.39, 3.052, 22.734], [0.498, 8.06, 22.734], [9.152, 3.056, 22.729], [6.275, 8.056, 22.739], [4.836, 5.554, 22.735], [7.714, 0.562, 22.73], [-0.948, 5.554, 22.735], [1.944, 0.554, 22.74], [1.943, 5.556, 22.736], [4.828, 0.559, 22.736], [7.713, 5.556, 22.737], [10.598, 0.559, 22.735], [0.537, 1.402, 25.021], [-2.36, 6.417, 25.022], [6.291, 1.406, 25.003], [3.417, 6.407, 25.0], [1.942, 3.854, 25.0], [-0.954, 8.851, 25.02], [7.713, 3.867, 25.005], [4.839, 8.851, 25.02], [3.346, 1.4, 25.021], [0.466, 6.405, 25.0], [9.132, 1.405, 25.004], [6.243, 6.416, 25.023], [4.819, 3.897, 25.022], [1.944, 8.874, 25.022], [-0.931, 3.897, 25.023], [-3.826, 8.887, 25.061], [4.821, 5.573, 27.291], [7.714, 0.55, 27.258], [-0.932, 5.574, 27.292], [1.944, 0.559, 27.36], [3.364, 3.055, 27.288], [0.487, 8.033, 27.286], [9.163, 3.062, 27.263], [6.27, 8.052, 27.362], [0.526, 3.054, 27.291], [-2.381, 8.051, 27.362], [6.266, 3.06, 27.263], [3.402, 8.033, 27.287], [1.943, 5.554, 27.25], [4.804, 0.544, 27.266], [7.713, 5.584, 27.276], [10.622, 0.544, 27.267]]}, "structure_relaxed_in_r2scan": {"lattice_angstrom": [[11.539, 0.0, 0.0], [-5.77, 9.993, 0.0], [0.02, 4.503, 45.473]], "species": ["Zr", "Pd", "Pd", "Pd", "Pd", "Pd", "Pd", "Pd", "Pd", "Pd", "Pd", "Pd", "Pd", "Zr", "Zr", "Zr", "Zr", "Zr", "Pd", "Zr", "Pd", "Zr", "Pd", "Pd", "Pd", "Pd", "Pd", "Pd", "Pd", "Pd", "Pd", "Pd", "Si", "Si", "Si", "Si", "Si", "Si", "Si", "Si", "Si", "Si", "Si", "Si", "Si", "Si", "Si", "Si", "Si", "Si", "Si", "Si", "Si", "Si", "Si", "Si", "Si", "Si", "Si", "Si", "Si", "Si", "Si", "Si", "Si", "Si", "Si", "Si", "Si", "Si", "Si", "Si", "Si", "Si", "Si", "Si", "Si", "Si", "Si", "Si", "Si", "Si", "Si", "Si", "Si", "Si", "Si", "Si", "Si", "Si", "Si", "Si", "Si", "Si", "Si", "Si", "Si", "Si", "Si", "Si", "Si", "Si", "Si", "Si", "Si", "Si", "Si", "Si", "Si", "Si", "Si", "Si", "Si", "Si", "Si", "Si", "Si", "Si", "Si", "Si", "Si", "Si", "Si", "Si", "Si", "Si", "Si", "Si", "Si", "Si", "Si", "Si", "Si", "Si", "Si", "Si", "Si", "Si", "Si", "Si", "Si", "Si", "Si", "Si", "Si", "Si", "Si", "Si", "Si", "Si", "Si", "Si", "Si", "Si", "Si", "Si", "Si", "Si", "Si", "Si", "Si", "Si", "Si", "Si", "Si", "Si", "Si", "Si", "Si", "Si", "Si", "Si", "Si", "Si", "Si", "Si", "Pd", "Pd", "Pd", "Pd", "Pd", "Pd", "Pd", "Pd", "Pd", "Pd", "Zr", "Pd", "Pd", "Zr", "Zr", "Zr", "Zr", "Zr", "Zr", "Pd", "Pd", "Pd", "Pd", "Pd", "Pd", "Pd", "Pd", "Pd", "Pd", "Pd", "Pd", "Zr", "Pd", "Pd", "Pd", "Pd", "Pd", "Pd", "Pd", "Pd", "Pd", "Pd", "Pd", "Pd", "Zr", "Zr", "Zr", "Zr", "Pd", "Pd", "Pd", "Pd", "Pd", "Pd", "Pd", "Pd", "Pd", "Pd", "Pd", "Pd", "Zr", "Zr", "Zr", "Zr", "Pd", "Pd", "Pd", "Pd", "Pd", "Pd", "Pd", "Pd", "Pd", "Pd", "Pd", "Pd", "Zr", "Zr", "Zr", "Zr", "Pd", "Pd", "Pd", "Pd", "Pd", "Pd", "Pd", "Pd", "Pd", "Pd", "Pd", "Pd", "Zr", "Zr", "Zr", "Zr", "Pd", "Pd", "Pd", "Pd", "Pd", "Pd", "Pd", "Pd", "Pd", "Pd", "Pd", "Pd", "Zr", "Zr", "Zr", "Zr"], "cartesian_positions_angstrom": [[1.921, 7.716, -15.938], [0.499, 5.167, -15.962], [3.341, 5.167, -15.96], [-0.996, 7.762, -15.956], [4.837, 7.764, -15.955], [6.201, 0.233, -15.953], [9.18, 0.234, -15.954], [1.92, 2.732, -15.923], [3.376, 0.217, -15.916], [0.466, 0.218, -15.919], [-2.443, 5.198, -15.794], [6.282, 5.198, -15.794], [7.689, 2.758, -15.793], [-3.849, 7.702, -15.751], [-0.981, 2.725, -15.761], [4.822, 2.723, -15.753], [-0.844, 6.126, -13.764], [4.686, 6.125, -13.762], [1.92, 5.965, -13.751], [1.92, 1.061, -13.75], [0.402, 8.596, -13.74], [7.69, 0.922, -13.744], [3.444, 8.599, -13.742], [0.475, 3.523, -13.587], [3.363, 3.522, -13.581], [-2.439, 8.574, -13.572], [6.282, 8.575, -13.576], [4.773, 1.077, -13.556], [10.606, 1.081, -13.569], [7.689, 6.076, -13.298], [9.148, 3.549, -13.286], [6.227, 3.546, -13.294], [3.933, 2.265, -11.51], [-3.845, 8.768, -11.513], [-0.081, 2.262, -11.514], [0.006, 8.879, -11.431], [3.839, 8.873, -11.429], [1.928, 5.552, -11.428], [7.693, 2.348, -11.396], [5.894, 5.476, -11.389], [-2.046, 5.475, -11.393], [1.925, 3.308, -10.703], [-1.941, 9.999, -10.712], [-5.753, 9.996, -10.713], [-0.012, 6.649, -10.638], [3.864, 6.649, -10.631], [7.695, 0.009, -10.627], [5.766, 3.32, -10.492], [9.626, 3.317, -10.495], [7.694, 6.662, -10.485], [1.926, 3.302, -8.297], [-1.944, 10.003, -8.3], [-5.744, 10.002, -8.302], [-0.02, 6.648, -8.268], [3.871, 6.646, -8.263], [7.694, 0.023, -8.26], [5.764, 3.324, -8.164], [-1.913, 3.323, -8.164], [7.695, 6.667, -8.159], [1.925, 7.769, -7.506], [1.925, 1.108, -7.466], [0.024, 4.435, -7.462], [-1.914, 7.791, -7.462], [3.826, 4.434, -7.461], [5.764, 7.792, -7.461], [5.755, 1.092, -7.462], [9.635, 1.091, -7.462], [7.695, 4.437, -7.433], [7.693, 4.442, -5.104], [5.77, 7.773, -5.104], [9.616, 1.11, -5.104], [0.0, 4.442, -5.104], [-1.923, 7.773, -5.104], [1.923, 1.11, -5.104], [3.846, 4.442, -5.104], [1.923, 7.773, -5.104], [5.77, 1.11, -5.104], [-1.923, 5.552, -4.318], [-3.846, 8.883, -4.318], [0.0, 2.221, -4.318], [1.923, 5.552, -4.318], [0.0, 8.883, -4.318], [3.846, 2.221, -4.318], [5.77, 5.552, -4.318], [3.846, 8.883, -4.318], [7.693, 2.221, -4.318], [-1.923, 5.552, -1.963], [-3.846, 8.883, -1.963], [0.0, 2.221, -1.963], [1.923, 5.552, -1.963], [0.0, 8.883, -1.963], [3.846, 2.221, -1.963], [5.77, 5.552, -1.963], [3.846, 8.883, -1.963], [7.693, 2.221, -1.963], [0.0, 6.662, -1.178], [-1.923, 9.993, -1.178], [1.923, 3.331, -1.178], [3.846, 6.662, -1.178], [1.923, 9.993, -1.178], [5.77, 3.331, -1.178], [-3.846, 6.662, -1.178], [0.0, 0.0, -1.178], [-1.923, 3.331, -1.178], [0.0, 6.662, 1.178], [-1.923, 9.993, 1.178], [1.923, 3.331, 1.178], [3.846, 6.662, 1.178], [1.923, 9.993, 1.178], [5.77, 3.331, 1.178], [-3.846, 6.662, 1.178], [5.77, 9.993, 1.178], [-1.923, 3.331, 1.178], [1.923, 7.773, 1.963], [5.77, 1.11, 1.963], [3.846, 4.442, 1.963], [5.77, 7.773, 1.963], [9.616, 1.11, 1.963], [7.693, 4.442, 1.963], [-1.923, 7.773, 1.963], [1.923, 1.11, 1.963], [0.0, 4.442, 1.963], [1.923, 7.773, 4.318], [5.77, 1.11, 4.318], [3.846, 4.442, 4.318], [5.77, 7.773, 4.318], [9.616, 1.11, 4.318], [7.693, 4.442, 4.318], [-1.923, 7.773, 4.318], [1.923, 1.11, 4.318], [0.0, 4.442, 4.318], [3.846, 8.883, 5.104], [7.693, 2.221, 5.104], [5.77, 5.552, 5.104], [-3.846, 8.883, 5.104], [0.0, 2.221, 5.104], [-1.923, 5.552, 5.104], [0.0, 8.883, 5.104], [3.846, 2.221, 5.104], [1.923, 5.552, 5.104], [7.691, 2.22, 7.433], [3.851, 8.859, 7.46], [5.752, 5.568, 7.462], [3.822, 2.224, 7.462], [-1.909, 5.567, 7.462], [-0.009, 8.86, 7.462], [0.021, 2.224, 7.46], [1.922, 5.55, 7.465], [-3.848, 8.881, 7.506], [5.76, 3.334, 8.161], [-1.918, 3.334, 8.161], [1.921, 9.984, 8.16], [11.515, 0.011, 8.259], [7.692, 6.635, 8.263], [3.867, 0.011, 8.265], [1.92, 3.356, 8.298], [3.821, 6.648, 8.299], [0.022, 6.647, 8.297], [5.76, 3.335, 10.49], [9.623, 3.332, 10.489], [7.694, -0.008, 10.486], [11.523, 0.006, 10.625], [7.691, 6.644, 10.631], [3.859, 0.007, 10.635], [1.923, 3.346, 10.706], [3.831, 6.652, 10.709], [0.019, 6.649, 10.706], [5.893, 1.179, 11.391], [7.694, 4.3, 11.392], [9.496, 1.177, 11.387], [-1.925, 7.77, 11.427], [1.919, 1.101, 11.426], [5.776, 7.777, 11.426], [1.924, 7.874, 11.509], [3.932, 4.39, 11.512], [-0.086, 4.389, 11.508], [9.169, 3.067, 13.288], [6.25, 3.065, 13.285], [7.708, 0.537, 13.291], [3.347, 8.034, 13.568], [0.494, 3.094, 13.57], [4.791, 5.534, 13.574], [-0.917, 5.537, 13.564], [3.382, 3.093, 13.578], [0.526, 8.035, 13.568], [6.185, 8.008, 13.741], [1.938, 5.555, 13.744], [-2.314, 8.011, 13.742], [1.938, 0.65, 13.744], [10.711, 0.49, 13.751], [7.708, 5.694, 13.751], [4.702, 0.488, 13.757], [-0.96, 3.883, 15.749], [1.939, 8.902, 15.749], [4.839, 3.882, 15.757], [7.71, 3.85, 15.79], [9.117, 1.411, 15.789], [6.302, 1.411, 15.79], [3.392, 6.394, 15.916], [1.938, 3.878, 15.917], [0.485, 6.394, 15.913], [4.791, 8.845, 15.952], [0.516, 1.441, 15.953], [6.214, 6.38, 15.953], [-2.338, 6.38, 15.953], [-0.913, 8.844, 15.954], [3.361, 1.442, 15.955], [-3.831, 8.886, 15.935], [4.819, 5.541, 18.192], [7.71, 0.566, 18.118], [-0.939, 5.54, 18.189], [1.939, 0.569, 18.213], [3.392, 3.071, 18.192], [0.514, 8.057, 18.189], [9.147, 3.054, 18.118], [6.258, 8.05, 18.212], [0.487, 3.07, 18.191], [-2.379, 8.05, 18.215], [6.271, 3.055, 18.121], [3.367, 8.057, 18.191], [1.938, 5.557, 18.196], [4.845, 0.571, 18.176], [7.71, 5.533, 18.176], [10.574, 0.571, 18.177], [3.413, 4.706, 20.471], [0.532, 9.713, 20.446], [-2.364, 4.697, 20.446], [-5.25, 9.708, 20.47], [6.244, 4.698, 20.449], [3.348, 9.714, 20.447], [0.468, 4.707, 20.469], [-2.408, 9.709, 20.468], [4.836, 2.258, 20.449], [1.94, 7.256, 20.468], [-0.956, 2.258, 20.447], [-3.83, 7.246, 20.468], [1.94, 2.231, 20.449], [-0.938, 7.217, 20.448], [7.711, 2.225, 20.417], [4.821, 7.219, 20.449], [0.495, 3.05, 22.735], [-2.388, 8.056, 22.744], [6.272, 3.055, 22.724], [3.389, 8.062, 22.734], [3.388, 3.049, 22.736], [0.496, 8.062, 22.733], [9.148, 3.055, 22.724], [6.275, 8.056, 22.745], [4.836, 5.557, 22.735], [7.711, 0.565, 22.724], [-0.951, 5.554, 22.734], [1.943, 0.553, 22.746], [1.942, 5.555, 22.734], [4.827, 0.559, 22.734], [7.712, 5.556, 22.735], [10.597, 0.559, 22.734], [0.536, 1.398, 25.022], [-2.36, 6.414, 25.02], [6.292, 1.404, 25.001], [3.416, 6.404, 25.0], [1.944, 3.855, 25.001], [-0.952, 8.854, 25.019], [7.713, 3.865, 25.001], [4.84, 8.854, 25.021], [3.351, 1.398, 25.024], [0.471, 6.404, 24.998], [9.134, 1.404, 24.999], [6.247, 6.414, 25.023], [4.822, 3.894, 25.021], [1.943, 8.881, 25.019], [-0.938, 3.893, 25.02], [-3.827, 8.886, 25.052], [4.822, 5.571, 27.281], [7.713, 0.55, 27.256], [-0.937, 5.57, 27.278], [1.942, 0.553, 27.352], [3.369, 3.055, 27.281], [0.49, 8.041, 27.274], [9.164, 3.062, 27.258], [6.274, 8.058, 27.351], [0.516, 3.055, 27.279], [-2.388, 8.057, 27.348], [6.261, 3.063, 27.255], [3.396, 8.041, 27.276], [1.944, 5.555, 27.273], [4.807, 0.548, 27.293], [7.711, 5.58, 27.293], [10.617, 0.548, 27.293]]}}, {"contact_face": "(0001)", "contact_strains_percent": [4.1, 4.1], "area_angstrom2": 89.7, "formula": "Pd81Si112Zr27", "electron_barrier_eV": 0.71, "hole_barrier_eV": 0.4, "interface_energy_J_per_m2": 0.77, "k_mesh": [4, 4, 1], "largest_force_eV_per_angstrom": 0.053, "relaxation_settled": true, "thickest_mixed_layer_angstrom": 0.0, "contact_atoms": 108, "contact_atoms_over_3.6_angstrom_from_the_semiconductors": 84, "structure_from_the_learned_potential": {"lattice_angstrom": [[-1.923, 9.993, 0.0], [-7.693, -6.662, 0.0], [-1.997, -5.583, 45.118]], "species": ["Pd", "Pd", "Pd", "Pd", "Pd", "Pd", "Pd", "Pd", "Pd", "Zr", "Zr", "Zr", "Zr", "Zr", "Pd", "Pd", "Pd", "Pd", "Pd", "Pd", "Zr", "Pd", "Pd", "Pd", "Si", "Si", "Si", "Si", "Si", "Si", "Si", "Si", "Si", "Si", "Si", "Si", "Si", "Si", "Si", "Si", "Si", "Si", "Si", "Si", "Si", "Si", "Si", "Si", "Si", "Si", "Si", "Si", "Si", "Si", "Si", "Si", "Si", "Si", "Si", "Si", "Si", "Si", "Si", "Si", "Si", "Si", "Si", "Si", "Si", "Si", "Si", "Si", "Si", "Si", "Si", "Si", "Si", "Si", "Si", "Si", "Si", "Si", "Si", "Si", "Si", "Si", "Si", "Si", "Si", "Si", "Si", "Si", "Si", "Si", "Si", "Si", "Si", "Si", "Si", "Si", "Si", "Si", "Si", "Si", "Si", "Si", "Si", "Si", "Si", "Si", "Si", "Si", "Si", "Si", "Si", "Si", "Si", "Si", "Si", "Si", "Si", "Si", "Si", "Si", "Si", "Si", "Si", "Si", "Si", "Si", "Si", "Si", "Si", "Si", "Si", "Si", "Pd", "Pd", "Pd", "Zr", "Pd", "Pd", "Pd", "Pd", "Pd", "Zr", "Pd", "Zr", "Zr", "Zr", "Zr", "Pd", "Pd", "Pd", "Pd", "Pd", "Pd", "Pd", "Pd", "Pd", "Pd", "Pd", "Pd", "Pd", "Pd", "Pd", "Pd", "Pd", "Pd", "Zr", "Zr", "Zr", "Pd", "Pd", "Pd", "Pd", "Pd", "Pd", "Pd", "Pd", "Pd", "Zr", "Zr", "Zr", "Pd", "Pd", "Pd", "Pd", "Pd", "Pd", "Zr", "Zr", "Zr", "Pd", "Pd", "Pd", "Pd", "Pd", "Pd", "Pd", "Pd", "Pd", "Pd", "Pd", "Pd", "Zr", "Zr", "Zr", "Pd", "Pd", "Pd", "Pd", "Pd", "Pd", "Pd", "Pd", "Pd", "Zr", "Zr", "Zr"], "cartesian_positions_angstrom": [[-3.346, 4.32, -15.871], [-7.929, -1.719, -15.855], [-2.314, 7.316, -15.854], [-6.136, 3.816, -15.815], [-6.09, -3.888, -15.81], [-9.054, 3.329, -15.806], [-4.248, 1.633, -15.786], [-2.267, -0.549, -15.776], [-5.148, -1.166, -15.773], [-1.316, 2.155, -15.758], [-5.211, 6.66, -15.751], [-7.062, 1.114, -15.74], [-1.978, 5.512, -13.897], [-7.731, 4.417, -13.636], [-4.865, 4.981, -13.631], [-7.733, -3.372, -13.628], [-2.948, 2.79, -13.611], [-8.679, 1.651, -13.611], [-3.845, 7.731, -13.587], [-6.797, -0.606, -13.582], [-3.878, -0.019, -13.513], [-0.959, 0.561, -13.422], [-5.849, 2.223, -13.42], [-4.845, -2.85, -13.412], [-7.63, 2.127, -11.485], [-5.71, 5.652, -11.482], [-7.791, -4.44, -11.475], [-1.914, -1.051, -11.472], [-5.721, -1.144, -11.464], [-3.889, 2.2, -11.463], [-1.9, 5.561, -11.209], [-9.562, 3.319, -10.701], [-5.776, 3.382, -10.698], [-5.795, -3.364, -10.688], [-3.822, 6.739, -10.575], [-1.984, 3.31, -10.567], [-3.84, 0.0, -10.562], [-7.619, -0.041, -10.554], [-9.593, 3.332, -8.296], [-5.775, 3.351, -8.295], [-5.771, -3.347, -8.288], [-3.849, 6.684, -8.223], [-1.93, 3.316, -8.219], [-3.841, 0.001, -8.213], [-7.66, -0.0, -8.209], [-7.689, 4.441, -7.471], [-3.851, 4.449, -7.467], [-1.908, 7.78, -7.466], [-7.686, -2.232, -7.464], [-1.898, 1.097, -7.46], [-3.862, -2.229, -7.46], [-5.758, 1.14, -7.457], [-7.693, -2.221, -5.104], [-1.923, 7.773, -5.104], [-5.77, 1.11, -5.104], [-7.693, 4.442, -5.104], [-1.923, 1.11, -5.104], [-3.846, 4.442, -5.104], [-3.846, -2.221, -5.104], [-5.77, -1.11, -4.318], [-7.693, 2.221, -4.318], [-3.846, 2.221, -4.318], [-5.77, 5.552, -4.318], [-7.693, -4.442, -4.318], [-1.923, 5.552, -4.318], [-1.923, -1.11, -4.318], [-5.77, -1.11, -1.963], [-7.693, 2.221, -1.963], [-3.846, 2.221, -1.963], [-5.77, 5.552, -1.963], [-7.693, -4.442, -1.963], [-1.923, 5.552, -1.963], [-1.923, -1.11, -1.963], [-3.846, 0.0, -1.178], [-5.77, 3.331, -1.178], [-1.923, 3.331, -1.178], [-3.846, 6.662, -1.178], [-5.77, -3.331, -1.178], [-7.693, 0.0, -1.178], [-1.923, 9.993, -1.178], [-3.846, 0.0, 1.178], [-5.77, 3.331, 1.178], [-1.923, 3.331, 1.178], [-3.846, 6.662, 1.178], [-5.77, -3.331, 1.178], [-7.693, 0.0, 1.178], [-1.923, 9.993, 1.178], [-1.923, 1.11, 1.963], [-3.846, 4.442, 1.963], [-7.693, -2.221, 1.963], [-1.923, 7.773, 1.963], [-3.846, -2.221, 1.963], [-5.77, 1.11, 1.963], [-7.693, 4.442, 1.963], [-1.923, 1.11, 4.318], [-3.846, 4.442, 4.318], [-7.693, -2.221, 4.318], [-1.923, 7.773, 4.318], [-3.846, -2.221, 4.318], [-5.77, 1.11, 4.318], [-7.693, 4.442, 4.318], [-7.693, -4.442, 5.104], [-1.923, 5.552, 5.104], [-5.77, -1.11, 5.104], [-7.693, 2.221, 5.104], [-1.923, -1.11, 5.104], [-3.846, 2.221, 5.104], [-5.77, 5.552, 5.104], [-5.798, -1.097, 7.457], [-3.829, 2.226, 7.459], [-5.768, 5.546, 7.464], [-1.934, -1.135, 7.464], [-7.715, 2.21, 7.465], [-7.703, -4.433, 7.468], [-1.933, 5.547, 7.472], [-5.769, 3.306, 8.202], [-3.858, -0.004, 8.212], [-5.766, -3.314, 8.213], [-0.03, 0.002, 8.226], [-7.722, -0.006, 8.288], [-3.846, 6.643, 8.29], [-1.923, 3.344, 8.298], [-5.796, 3.252, 10.543], [-3.869, -0.007, 10.565], [-5.717, -3.303, 10.562], [-0.063, 0.05, 10.579], [-7.76, 0.002, 10.689], [-3.855, 6.612, 10.694], [-1.908, 3.355, 10.708], [-7.685, 4.448, 11.215], [-5.802, 1.057, 11.456], [-1.998, 7.856, 11.468], [-1.991, 1.127, 11.468], [-3.818, -2.206, 11.472], [-3.924, 4.341, 11.475], [-7.603, -2.23, 11.49], [-6.883, -0.627, 13.418], [-3.909, 7.698, 13.42], [-2.998, 2.775, 13.427], [-3.947, -0.047, 13.523], [-4.927, -2.868, 13.555], [-4.913, 4.931, 13.602], [-5.93, 2.16, 13.603], [-7.812, -3.36, 13.615], [-1.049, 0.548, 13.616], [-2.039, 5.501, 13.647], [-8.782, 1.601, 13.641], [-7.839, 4.366, 13.9], [-6.525, -2.234, 15.735], [-4.563, 3.266, 15.739], [-2.72, 8.799, 15.765], [-3.61, -1.725, 15.767], [-5.581, 0.462, 15.786], [-2.705, 1.088, 15.789], [-3.65, 6.095, 15.803], [-1.756, 3.813, 15.815], [-8.411, -0.078, 15.82], [-6.447, 5.584, 15.84], [-7.451, 2.594, 15.87], [-7.617, -5.01, 15.874], [-7.808, -3.366, 18.071], [-3.972, 7.718, 18.068], [-5.863, 2.157, 18.068], [-6.84, -0.612, 18.073], [-1.093, 0.486, 18.07], [-4.917, 4.931, 18.058], [-3.002, 2.715, 18.072], [-4.928, -2.817, 18.059], [-8.782, 1.603, 18.071], [-2.043, 5.496, 18.096], [-3.965, -0.061, 18.068], [-7.811, 4.387, 18.079], [-5.271, -1.189, 20.316], [-9.118, 3.256, 20.309], [-3.352, 4.36, 20.315], [-8.095, -1.729, 20.319], [-2.331, -0.626, 20.317], [-6.176, 3.819, 20.307], [-6.211, -3.909, 20.308], [-2.373, 7.198, 20.317], [-4.287, 1.64, 20.317], [-1.4, 2.167, 20.301], [-5.25, 6.606, 20.301], [-7.167, 1.057, 20.301], [-3.0, 2.717, 22.56], [-4.924, -2.834, 22.559], [-8.773, 1.61, 22.556], [-7.807, -3.387, 22.557], [-3.966, 7.716, 22.562], [-5.886, 2.165, 22.559], [-2.041, 5.495, 22.56], [-3.963, -0.058, 22.562], [-7.81, 4.384, 22.559], [-6.846, -0.612, 22.564], [-1.078, 0.496, 22.561], [-4.925, 4.936, 22.559], [-2.658, 1.075, 24.812], [-6.504, 5.514, 24.801], [-8.429, -0.028, 24.8], [-1.712, 3.794, 24.801], [-3.639, -1.753, 24.811], [-7.485, 2.686, 24.801], [-7.521, -5.042, 24.801], [-3.682, 6.06, 24.803], [-5.596, 0.511, 24.811], [-6.526, -2.275, 24.818], [-2.682, 8.832, 24.818], [-4.604, 3.274, 24.818], [-7.806, -3.393, 27.045], [-3.964, 7.704, 27.054], [-5.902, 2.168, 27.055], [-6.862, -0.602, 27.048], [-1.061, 0.513, 27.055], [-4.928, 4.935, 27.048], [-2.984, 2.724, 27.055], [-4.918, -2.856, 27.05], [-8.768, 1.615, 27.048], [-2.042, 5.494, 27.023], [-3.964, -0.057, 27.045], [-7.81, 4.381, 27.051]]}, "structure_relaxed_in_r2scan": {"lattice_angstrom": [[-1.923, 9.993, 0.0], [-7.693, -6.662, 0.0], [-2.002, -5.579, 45.128]], "species": ["Pd", "Pd", "Pd", "Pd", "Pd", "Pd", "Pd", "Pd", "Pd", "Zr", "Zr", "Zr", "Zr", "Zr", "Pd", "Pd", "Pd", "Pd", "Pd", "Pd", "Zr", "Pd", "Pd", "Pd", "Si", "Si", "Si", "Si", "Si", "Si", "Si", "Si", "Si", "Si", "Si", "Si", "Si", "Si", "Si", "Si", "Si", "Si", "Si", "Si", "Si", "Si", "Si", "Si", "Si", "Si", "Si", "Si", "Si", "Si", "Si", "Si", "Si", "Si", "Si", "Si", "Si", "Si", "Si", "Si", "Si", "Si", "Si", "Si", "Si", "Si", "Si", "Si", "Si", "Si", "Si", "Si", "Si", "Si", "Si", "Si", "Si", "Si", "Si", "Si", "Si", "Si", "Si", "Si", "Si", "Si", "Si", "Si", "Si", "Si", "Si", "Si", "Si", "Si", "Si", "Si", "Si", "Si", "Si", "Si", "Si", "Si", "Si", "Si", "Si", "Si", "Si", "Si", "Si", "Si", "Si", "Si", "Si", "Si", "Si", "Si", "Si", "Si", "Si", "Si", "Si", "Si", "Si", "Si", "Si", "Si", "Si", "Si", "Si", "Si", "Si", "Si", "Pd", "Pd", "Pd", "Zr", "Pd", "Pd", "Pd", "Pd", "Pd", "Zr", "Pd", "Zr", "Zr", "Zr", "Zr", "Pd", "Pd", "Pd", "Pd", "Pd", "Pd", "Pd", "Pd", "Pd", "Pd", "Pd", "Pd", "Pd", "Pd", "Pd", "Pd", "Pd", "Pd", "Zr", "Zr", "Zr", "Pd", "Pd", "Pd", "Pd", "Pd", "Pd", "Pd", "Pd", "Pd", "Zr", "Zr", "Zr", "Pd", "Pd", "Pd", "Pd", "Pd", "Pd", "Zr", "Zr", "Zr", "Pd", "Pd", "Pd", "Pd", "Pd", "Pd", "Pd", "Pd", "Pd", "Pd", "Pd", "Pd", "Zr", "Zr", "Zr", "Pd", "Pd", "Pd", "Pd", "Pd", "Pd", "Pd", "Pd", "Pd", "Zr", "Zr", "Zr"], "cartesian_positions_angstrom": [[-3.342, 4.33, -15.878], [-7.93, -1.724, -15.861], [-2.307, 7.306, -15.858], [-6.157, 3.829, -15.836], [-6.088, -3.914, -15.831], [-9.03, 3.341, -15.826], [-4.246, 1.628, -15.799], [-2.263, -0.549, -15.781], [-5.136, -1.164, -15.792], [-1.318, 2.17, -15.737], [-5.195, 6.65, -15.744], [-7.073, 1.102, -15.74], [-1.967, 5.508, -13.872], [-7.733, 4.418, -13.592], [-4.872, 4.983, -13.645], [-7.723, -3.38, -13.638], [-2.979, 2.785, -13.601], [-8.672, 1.654, -13.626], [-3.84, 7.758, -13.572], [-6.76, -0.635, -13.582], [-3.883, -0.007, -13.509], [-0.966, 0.574, -13.463], [-5.863, 2.198, -13.484], [-4.819, -2.85, -13.467], [-7.662, 2.115, -11.483], [-5.702, 5.619, -11.483], [-7.797, -4.417, -11.473], [-1.933, -1.042, -11.449], [-5.729, -1.148, -11.436], [-3.899, 2.188, -11.435], [-1.921, 5.553, -11.217], [-9.581, 3.336, -10.689], [-5.798, 3.355, -10.679], [-5.782, -3.375, -10.68], [-3.842, 6.739, -10.568], [-1.995, 3.298, -10.549], [-3.854, -0.002, -10.554], [-7.634, -0.046, -10.549], [-9.594, 3.337, -8.282], [-5.788, 3.349, -8.279], [-5.775, -3.353, -8.277], [-3.856, 6.688, -8.219], [-1.939, 3.314, -8.208], [-3.851, 0.0, -8.202], [-7.672, -0.004, -8.207], [-7.693, 4.441, -7.464], [-3.86, 4.449, -7.468], [-1.914, 7.781, -7.467], [-7.69, -2.235, -7.465], [-1.906, 1.096, -7.462], [-3.866, -2.23, -7.46], [-5.769, 1.135, -7.458], [-7.693, -2.221, -5.104], [-1.923, 7.773, -5.104], [-5.77, 1.11, -5.104], [-7.693, 4.442, -5.104], [-1.923, 1.11, -5.104], [-3.846, 4.442, -5.104], [-3.846, -2.221, -5.104], [-5.77, -1.11, -4.318], [-7.693, 2.221, -4.318], [-3.846, 2.221, -4.318], [-5.77, 5.552, -4.318], [-7.693, -4.442, -4.318], [-1.923, 5.552, -4.318], [-1.923, -1.11, -4.318], [-5.77, -1.11, -1.963], [-7.693, 2.221, -1.963], [-3.846, 2.221, -1.963], [-5.77, 5.552, -1.963], [-7.693, -4.442, -1.963], [-1.923, 5.552, -1.963], [-1.923, -1.11, -1.963], [-3.846, 0.0, -1.178], [-5.77, 3.331, -1.178], [-1.923, 3.331, -1.178], [-3.846, 6.662, -1.178], [-5.77, -3.331, -1.178], [-7.693, 0.0, -1.178], [-1.923, 9.993, -1.178], [-3.846, 0.0, 1.178], [-5.77, 3.331, 1.178], [-1.923, 3.331, 1.178], [-3.846, 6.662, 1.178], [-5.77, -3.331, 1.178], [-7.693, 0.0, 1.178], [-1.923, 9.993, 1.178], [-1.923, 1.11, 1.963], [-3.846, 4.442, 1.963], [-7.693, -2.221, 1.963], [-1.923, 7.773, 1.963], [-3.846, -2.221, 1.963], [-5.77, 1.11, 1.963], [-7.693, 4.442, 1.963], [-1.923, 1.11, 4.318], [-3.846, 4.442, 4.318], [-7.693, -2.221, 4.318], [-1.923, 7.773, 4.318], [-3.846, -2.221, 4.318], [-5.77, 1.11, 4.318], [-7.693, 4.442, 4.318], [-7.693, -4.442, 5.104], [-1.923, 5.552, 5.104], [-5.77, -1.11, 5.104], [-7.693, 2.221, 5.104], [-1.923, -1.11, 5.104], [-3.846, 2.221, 5.104], [-5.77, 5.552, 5.104], [-5.797, -1.104, 7.457], [-3.831, 2.223, 7.459], [-5.767, 5.542, 7.466], [-1.932, -1.139, 7.463], [-7.714, 2.207, 7.465], [-7.704, -4.433, 7.468], [-1.933, 5.546, 7.464], [-5.769, 3.3, 8.203], [-3.857, -0.009, 8.203], [-5.764, -3.318, 8.214], [-0.03, -0.0, 8.219], [-7.724, -0.014, 8.273], [-3.841, 6.638, 8.283], [-1.926, 3.349, 8.282], [-5.793, 3.239, 10.542], [-3.87, -0.014, 10.556], [-5.721, -3.312, 10.56], [-0.076, 0.036, 10.566], [-7.753, -0.028, 10.672], [-3.843, 6.618, 10.689], [-1.932, 3.356, 10.688], [-7.692, 4.43, 11.22], [-5.8, 1.037, 11.433], [-1.971, 7.85, 11.464], [-2.002, 1.125, 11.439], [-3.817, -2.204, 11.447], [-3.945, 4.344, 11.484], [-7.614, -2.262, 11.488], [-6.868, -0.642, 13.456], [-3.894, 7.725, 13.468], [-3.016, 2.786, 13.485], [-3.927, -0.041, 13.505], [-4.89, -2.853, 13.552], [-4.886, 4.947, 13.628], [-5.921, 2.138, 13.593], [-7.797, -3.35, 13.632], [-1.069, 0.576, 13.607], [-2.024, 5.505, 13.59], [-8.777, 1.604, 13.644], [-7.825, 4.376, 13.872], [-6.521, -2.242, 15.733], [-4.573, 3.281, 15.738], [-2.698, 8.817, 15.748], [-3.603, -1.716, 15.779], [-5.57, 0.462, 15.787], [-2.706, 1.089, 15.8], [-3.61, 6.09, 15.825], [-1.749, 3.841, 15.832], [-8.426, -0.088, 15.831], [-6.439, 5.583, 15.847], [-7.452, 2.6, 15.868], [-7.604, -5.005, 15.876], [-7.804, -3.374, 18.078], [-3.974, 7.726, 18.073], [-5.869, 2.159, 18.07], [-6.836, -0.602, 18.072], [-1.094, 0.499, 18.076], [-4.921, 4.942, 18.073], [-3.005, 2.716, 18.073], [-4.924, -2.816, 18.061], [-8.779, 1.614, 18.076], [-2.038, 5.499, 18.094], [-3.966, -0.056, 18.062], [-7.809, 4.388, 18.064], [-5.268, -1.19, 20.318], [-9.118, 3.26, 20.314], [-3.35, 4.361, 20.32], [-8.098, -1.725, 20.32], [-2.336, -0.617, 20.323], [-6.184, 3.82, 20.313], [-6.204, -3.908, 20.312], [-2.371, 7.203, 20.32], [-4.29, 1.644, 20.321], [-1.406, 2.172, 20.302], [-5.241, 6.614, 20.302], [-7.167, 1.053, 20.299], [-3.002, 2.717, 22.568], [-4.924, -2.831, 22.563], [-8.771, 1.616, 22.556], [-7.804, -3.389, 22.554], [-3.967, 7.72, 22.57], [-5.886, 2.166, 22.562], [-2.041, 5.497, 22.562], [-3.964, -0.056, 22.56], [-7.808, 4.388, 22.564], [-6.842, -0.606, 22.566], [-1.079, 0.501, 22.562], [-4.929, 4.939, 22.559], [-2.653, 1.074, 24.812], [-6.503, 5.519, 24.805], [-8.426, -0.026, 24.802], [-1.712, 3.792, 24.804], [-3.643, -1.752, 24.812], [-7.48, 2.686, 24.804], [-7.513, -5.046, 24.803], [-3.677, 6.06, 24.807], [-5.588, 0.515, 24.811], [-6.533, -2.281, 24.82], [-2.675, 8.826, 24.824], [-4.603, 3.283, 24.827], [-7.802, -3.393, 27.047], [-3.968, 7.713, 27.054], [-5.897, 2.173, 27.059], [-6.856, -0.604, 27.042], [-1.064, 0.505, 27.055], [-4.934, 4.935, 27.057], [-2.994, 2.721, 27.054], [-4.924, -2.849, 27.053], [-8.769, 1.621, 27.052], [-2.041, 5.497, 27.031], [-3.961, -0.054, 27.06], [-7.806, 4.384, 27.063]]}}], "run_times": ["structure search with the learned potential PET-MAD, 2 runs (220 to 288 atoms): 944 to 1,018 s each on 16 vCPUs (AMD EPYC, Intel Xeon).", "r²SCAN relaxation in our DFT code (288 atoms): 245 s on 60 vCPUs (AMD EPYC).", "r²SCAN single point in our DFT code (288 atoms): 1,800 s on 60 vCPUs (AMD EPYC).", "r²SCAN relaxation in our DFT code (220 atoms): 384 s on 16 vCPUs (AMD EPYC).", "r²SCAN single point in our DFT code (220 atoms): 269 s on 60 vCPUs (AMD EPYC)."]}